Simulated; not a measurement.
{"formula": "Pb2MgTeO6", "space_group": "Fm-3m", "property": "relaxed structure and formation energy", "method": {"name": "r²SCAN", "program": "dft", "known_error": "On oxides and halides in our tests, it missed measured formation enthalpies by 0.07 eV per atom and volumes by 1% on average. Its competing phases and elements may have used any of our builds. Put on one zero, their energies agreed within 0.13 meV per atom in nine of ten, but about one magnetic run in fifty ended in another state."}, "notes": ["The values with spin–orbit coupling rest on a further run, with no atom moved. All the others leave it out. In our tests on four compounds of Pb, formation energies lay 0.12 eV per atom below measured enthalpies on average without the coupling, and 0.03 below with it.", "The hull is built from a list of measured and predicted phases of these elements, in the same method. Most of those were relaxed by a learned potential and then loosely by DFT, which in a few left the potential's cell as it was.", "Without spin–orbit coupling, which lowers free atoms of Tl, Pb, Bi and Po, the cohesive energy is too high.", "The formation energy is relative to fcc Pb, hcp Mg, trigonal Te and O₂ molecules.", "The gap in r²SCAN is typically 20 to 30% too narrow, by our tests.", "With spin–orbit coupling a gap in r²SCAN is usually too narrow, so it needn't be nearer the real one than the gap without."], "caution": "Some of these results are doubtful; see the notes after them.", "structure": {"cell": {"a": 7.985}, "sites": [["Pb", "8c", 0.25, 0.25, 0.25], ["Mg", "4a", 0, 0, 0], ["Te", "4b", 0.5, 0.5, 0.5], ["O", "24e", 0.2595, 0, 0]], "relaxed_in": "r²SCAN", "before_relaxation": {"source": "a measured one from the Crystallography Open Database", "space_group": "Fm-3m", "cell": {"a": 7.984}, "sites": [["Pb", "8c", 0.25, 0.25, 0.25], ["Mg", "4a", 0, 0, 0], ["Te", "4b", 0.5, 0.5, 0.5], ["O", "24e", 0.2607, 0, 0]]}}, "values": {"formation_energy_eV_per_atom": -1.614, "energy_above_hull_meV_per_atom": 6, "cohesive_energy_eV_per_atom": 4.28, "band_gap_eV": 3.36, "gap_is_direct": false, "least_direct_gap_eV": 3.45, "density_g_per_cm3": 8.64, "volume_Å3_per_atom": 12.73, "magnetic_order": "none", "formation_energy_with_spin_orbit_eV_per_atom": -1.537, "band_gap_with_spin_orbit_eV": 3.19, "least_direct_gap_with_spin_orbit_eV": 3.19, "dimensions_of_bonding": 3, "is_polar": false, "nearest_neighbours_Å": {"Te–O": 1.92, "Mg–O": 2.07, "Pb–O": 2.82}, "neighbours": {"Pb": "12 O at 2.82 Å [PbO₁₂ cuboctahedron]", "Mg": "6 O at 2.07 Å [MgO₆ octahedron]", "Te": "6 O at 1.92 Å [TeO₆ octahedron]", "O": "1 Te at 1.92 Å, 1 Mg at 2.07 Å and 4 Pb at 2.82 Å"}, "shortest_distances_of_other_pairs_Å": {"Pb–Mg": 3.46, "Pb–Pb": 3.99}, "lowest_mixture_of_other_formulas": [{"formula": "Pb2TeO5", "space_group": "C2/c", "share_of_atoms": 0.356, "formation_energy_eV_per_atom": -1.255, "structure_is_from": "the Materials Project"}, {"formula": "Mg3TeO6", "space_group": "R-3", "share_of_atoms": 0.333, "formation_energy_eV_per_atom": -2.336, "structure_is_from": "the Materials Project"}, {"formula": "Pb5TeO8", "space_group": "P2_1/c", "share_of_atoms": 0.311, "formation_energy_eV_per_atom": -1.269, "structure_is_from": "the Materials Project"}], "energy_above_that_mixture_meV_per_atom": 6}, "measured": ["Measured at an unlisted temperature: a = 7.984 Å (Baldinozzi et al., Journal of Physics Condensed Matter, 1998; COD 1008899). The relaxed volume is the same. In the measured cell, the relaxed fractional coordinates put every atom within 0.01 Å of its measured place.", "The measured highest Raman-active phonon that isn't an LO mode is 761 cm⁻¹, by Raman scattering (Liegeois-Duyckaerts and Tarte, Spectrochimica Acta Part A, 1974).", "Measured: volume 12.79 Å³/atom (diffraction)."], "notes_on_the_results": {"notes": ["A learned potential took the relaxation's first steps, and DFT finished it. Its relaxation looked for no distortion of lower symmetry, except any that an order of spins or orbitals brings. A separate calculation of its harmonic phonons, in the same method, gave an imaginary mode. That may mean that the crystal would distort at 0 K. These values are for the structure as given.", "Through its 12 O, Pb shares faces with 6 Pb, 4 Mg and 4 Te, and corners with 12 Pb. Through its 6 O, Mg shares faces with 8 Pb, and corners with 6 Te. Through its 6 O, Te shares faces with 8 Pb, and corners with 6 Mg.", "Another structure of this formula, one from the Materials Project in space group R3, lies 4 meV per atom below the crystal, which counts as a tie, and has nearly the same volume.", "The relaxed crystal is itself among the listed phases, one from the Materials Project, and the Materials Project or the COD lists a sample in its space group.", "No moments survive from a start with parallel spins.", "The band gap is indirect, from X to Γ. The least direct gap lies at Γ."]}, "run_times": {"relaxation_and_ground_state": ["r²SCAN single point, 2 runs (10 atoms, 4×4×4 k-mesh): 5 s (spin-polarised) and 6 s on 4 vCPUs (AMD EPYC).", "r²SCAN relaxation, 2 runs (10 atoms): 8 s (7×7×7 k-mesh, 2 steps) and 10 s (4×4×4 k-mesh, 6 steps) on 4 vCPUs (AMD EPYC).", "r²SCAN single point with band energies, 2 runs (10 atoms, 4×4×4 k-mesh): 5 s (bands at 6 k-points) and 8 s (bands at 33 k-points) on 4 vCPUs (AMD EPYC).", "r²SCAN+SOC single point with band energies (10 atoms, 4×4×4 k-mesh, bands at 6 k-points): 11 s on 4 vCPUs (AMD EPYC).", "r²SCAN+SOC single point with band energies (10 atoms, 4×4×4 k-mesh, with a search for the band edges over many further k-points): 7 s on 16 vCPUs (AMD EPYC).", "Together these used 5.4 vCPU-minutes."]}}